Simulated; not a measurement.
{"formula": "Nb3Zn", "space_group": "Pm-3n", "property": "relaxed structure and formation energy", "method": {"name": "r²SCAN", "program": "dft", "known_error": "On alloys and other crystals with few anions or none in our tests, it missed measured formation enthalpies by 0.05 eV per atom and volumes by 1.5% on average. Its competing phases and elements may have used any of our builds. Put on one zero, their energies agreed within 0.13 meV per atom in nine of ten, but about one magnetic run in fifty ended in another state."}, "notes": ["A learned potential took the relaxation's first steps, and DFT finished it. No distortion of lower symmetry was looked for, except any that an order of spins or orbitals brings, so the crystal may be unstable against one.", "The hull is built from a list of measured and predicted phases of these elements, in the same method. Most of those were relaxed by a learned potential and then loosely by DFT, which in a few left the potential's cell as it was.", "In our tests the cohesive energies of 22 transition metals missed by 0.4 eV per atom on average, and a compound carries its elements' errors in proportion.", "The states at the Fermi level are averaged over about 0.1 eV.", "The formation energy is relative to bcc Nb and hcp Zn.", "Our list of phases has no other structure of this formula, so none was compared."], "values": {"formation_energy_eV_per_atom": -0.022, "energy_above_hull_meV_per_atom": 73, "cohesive_energy_eV_per_atom": 5.21, "band_gap_eV": 0.0, "states_at_fermi_level_per_eV_per_atom": 1.08, "unenhanced_sommerfeld_coefficient_mJ_per_K2_per_mol_of_atoms": 2.56, "density_g_per_cm3": 8.37, "volume_Å3_per_atom": 17.07, "magnetic_order": "none", "dimensions_of_bonding": 3, "is_polar": false, "nearest_neighbours_Å": {"Nb–Nb": 2.57, "Nb–Zn": 2.88}, "neighbours": {"Nb": "10 Nb (2 at 2.57 and 8 at 3.15 Å) and 4 Zn at 2.88 Å", "Zn": "12 Nb at 2.88 Å [icosahedron]"}, "lowest_mixture_of_other_formulas": [{"formula": "Nb", "share_of_atoms": 0.536}, {"formula": "Nb6Zn7", "space_group": "R-3m", "share_of_atoms": 0.464, "formation_energy_eV_per_atom": -0.204, "structure_is_from": "the Materials Project"}], "energy_above_that_mixture_meV_per_atom": 73}, "structure": {"cell": {"a": 5.149}, "sites": [["Nb", "6c", 0.25, 0, 0.5], ["Zn", "2a", 0, 0, 0]], "relaxed_in": "r²SCAN", "before_relaxation": {"source": "a calculated one from the Alexandria database", "space_group": "Pm-3n", "cell": {"a": 5.191}, "sites": [["Nb", "6c", 0.25, 0, 0.5], ["Zn", "2a", 0, 0, 0]]}}, "notes_on_the_results": {"notes": ["No lower state came from starting with parallel or opposed spins."]}, "run_times": {"relaxation_and_ground_state": ["The learned potential PET-MAD, first guess at the structure, which DFT may not use (8 atoms): 12 s on 4 vCPUs (AMD EPYC).", "r²SCAN single point, 9 runs: from 7 s (8 atoms, 256 k-points, light settings) to 36 s (16 atoms, 128 k-points, spin-polarised, light settings) on 4 vCPUs (Intel Xeon), summing to 2.2 min.", "r²SCAN single point, 2 runs (16 atoms, 128 k-points, spin-polarised, light settings): 7 to 15 s each on 16 vCPUs (Intel Xeon).", "r²SCAN relaxation (8 atoms, 7×7×7 k-mesh, 4 steps): 9 s on 4 vCPUs (Intel Xeon).", "r²SCAN single point with band energies, 2 runs (8 atoms, 500 k-points, bands at 78 k-points): 17 to 18 s each on 4 vCPUs (Intel Xeon).", "Together these used 18 vCPU-minutes."]}}